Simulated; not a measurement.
{"formula": "Ca2Ni4SnSb3", "space_group": "P-4m2", "property": "Mössbauer parameters", "of": {"nucleus": "119Sn"}, "method": {"name": "r²SCAN", "program": "dft", "known_error": "In our tests its isomer shifts missed 27 measured ones by 0.12 mm/s on average, and its splittings were typically a quarter off, and too large for tin(II)."}, "notes": ["The parameters are for atoms at rest. Velocities are for the γ ray of 23.87 keV. The splitting has the sign of eQVzz, for the excited level's tabulated quadrupole moment Q of −132 mb (Stone, IAEA, INDC(NDS)-0833, 2021).", "The isomer shift is against CaSnO₃ or SnO₂, from the density at the nucleus by a straight line that is fitted to the measured shifts of 27 sites. How well it ranks similar crystals hasn't been tested.", "Spin–orbit coupling is left out, which can move the gradients at and beside Sn and Sb. In our tests it moved some heavy elements' by next to nothing, and Bi's in Bi₂Se₃ by over half."], "values": {"sites": {"Sn": {"isomer_shift_mm_per_s": 1.84, "quadrupole_splitting_mm_per_s": 1.36, "Vzz_1e21_V_per_m2": -16.4, "asymmetry": 0, "Vzz_axis": "along c"}}}, "structure": {"cell": {"a": 4.367, "c": 10.255}, "sites": [["Ca", "2g", 0, 0.5, 0.2383], ["Ni", "1a", 0, 0, 0], ["Ni", "1b", 0.5, 0.5, 0], ["Ni", "2g", 0, 0.5, 0.6297], ["Sn", "1c", 0.5, 0.5, 0.5], ["Sb", "1d", 0, 0, 0.5], ["Sb", "2g", 0, 0.5, 0.8727]], "relaxed_in": "r²SCAN", "starting_structure": "a calculated one from the Alexandria database"}, "ground_state": {"method": "r²SCAN", "program": "dft", "energy_above_hull_meV_per_atom": 25, "magnetic_order": "none"}, "notes_on_the_results": {"notes": ["By Löwdin's projections, Sn's valence shell holds 1.48 s and 2.96 p electrons, of which the p orbital along the axis of Vzz holds 1.20 electrons, and the two across it 0.88 each on average. These counts move charge from anions to cations, so they compare only between sites with like neighbours, and to about 0.03 electron. In our tests such counts followed large changes of a gradient, but not always those of about 10%. In a few test crystals an s electron was worth about +3.6 mm/s of shift, and a p electron −0.4."]}, "run_times": {"this_property": ["r²SCAN single point with electric field gradients (10 atoms, 2,028 k-points): 27 s on 16 vCPUs (AMD EPYC).", "r²SCAN single point with electric field gradients (10 atoms, 968 k-points): 71 s on 4 vCPUs (AMD EPYC).", "r²SCAN single point (10 atoms, 432 k-points): 64 s on 4 vCPUs (AMD EPYC).", "Together these used 16 vCPU-minutes."]}}